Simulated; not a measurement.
{"formula": "Mo3Se4", "space_group": "R-3", "property": "core-level shift in X-ray photoemission", "of": {"line": "Mo 3d", "reference": "molybdenum, in space group 229"}, "method": {"name": "r²SCAN without spin–orbit coupling, with a core electron lifted to the Fermi level on one atom in a supercell of 28 atoms, and the valence electrons relaxed (ΔSCF). Our own script subtracts the reference crystal's result", "program": "VASP 6.6.1", "known_error": "In our tests on 43 lines of metals it missed the measured shifts by 0.3 eV on average, and Pd's and Pt's in intermetallics were about 0.6 too high."}, "notes": ["A positive shift is a higher binding energy than the reference's. The initial-state part is from the level's depth in the ground state, and the screening part is positive where the hole is screened less well than in the reference. Satellites, vibrations and surfaces are left out.", "The level's depth is from the crystal's own cell, and the screening part from two runs of the supercell with the same settings, with the hole and without. There the hole's atom is a species of its own, and the others may have softer PAW files.", "The reference was calculated at its measured structure."], "caution": "The crystal's structure or ground state is in some doubt; see the notes after the results.", "values": {"binding_energy_from_the_fermi_level_eV": 227.3, "binding_energy_shift_eV": -0.6, "initial_state_part_eV": -0.44, "screening_part_eV": -0.16, "counted_from": "the Fermi level", "reference_counted_from": "the Fermi level"}, "structure": {"cell": {"a": 9.731, "c": 11.362}, "sites": [["Mo", "18f", 0.0148, 0.164, 0.3993], ["Se", "6c", 0, 0, 0.2208], ["Se", "18f", 0.0118, 0.3751, 0.25]], "relaxed_in": "r²SCAN", "starting_structure": "a measured one from the Crystallography Open Database"}, "ground_state": {"method": "r²SCAN", "program": "our DFT code", "energy_above_hull_meV_per_atom": 38, "magnetic_order": "none"}, "notes_on_the_results": {"notes": ["The remaining notes are on the crystal's structure and ground state.", "Its volume ends 5% larger than in the measured structure from which it began, which is beyond the usual error."]}, "run_times": {"this_property": ["VASP, r²SCAN ground state with its core levels, 2 runs: 26 s (1 atom, 24×24×24 k-mesh) and 4.2 min (14 atoms, 275 k-points) on 16 vCPUs (AMD EPYC).", "VASP, r²SCAN ΔSCF core-level binding energy from a ground state and a core-hole run, 2 runs: 4.3 min (27 atoms, 4×4×4 k-mesh) and 11 min (28 atoms, 50 k-points) on 16 vCPUs (AMD EPYC).", "Together these used 5.4 vCPU-hours.", "Its runs, timed or not, include those on its reference."]}}